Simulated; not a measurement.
{"formula": "Y3IrO7", "space_group": "Cmcm", "property": "electric field gradients and quadrupole couplings", "method": {"name": "r²SCAN", "program": "dft", "known_error": "These runs use the DFT code's usual PAW data, as the ground state did."}, "notes": ["The gradients are for atoms at rest. Vzz is the tensor's principal value of largest size. A coupling is the size of eQVzz/h, for the isotope's tabulated quadrupole moment Q (Stone, IAEA, INDC(NDS)-0833, 2021). A site's number counts its element's sites in the structure's order.", "Spin–orbit coupling is left out, which can move the gradients at and beside Ir. In our tests it moved some heavy elements' by next to nothing, and Bi's in Bi₂Se₃ by over half.", "The gradient at Ir depends on how its open d shell is filled, which spin–orbit coupling, left out here, can change. In our tests on four salts of Fe with nearly degenerate d orbitals, the splittings were mostly 1.6 to 3 times too large.", "The remaining notes are on the crystal's structure and ground state.", "The magnetic orders were compared without spin–orbit coupling, which is strong on Ir, and can change which is lowest.", "r²SCAN can choose the wrong magnetic order, or give one to a crystal that really has none."], "caution": "Some of these results are doubtful; see the notes after them.", "values": {"sites": {"Y1": {"Vzz_1e21_V_per_m2": 12.1, "asymmetry": 0.9}, "Y2": {"Vzz_1e21_V_per_m2": -8.63, "asymmetry": 0.77}, "Ir": {"Vzz_1e21_V_per_m2": 21.6, "asymmetry": 0.85, "Vzz_axis": "at 36° to its shortest bond (to O)", "isotope": "191Ir", "quadrupole_coupling_size_MHz": 426, "highest_NQR_line_MHz": 237}, "O1": {"Vzz_1e21_V_per_m2": -2.2, "asymmetry": 0.88, "isotope": "17O", "quadrupole_coupling_size_MHz": 1.36, "highest_NQR_line_MHz": 0.368}, "O2": {"Vzz_1e21_V_per_m2": 9.55, "asymmetry": 0.39, "isotope": "17O", "quadrupole_coupling_size_MHz": 5.91, "highest_NQR_line_MHz": 1.72}, "O3": {"Vzz_1e21_V_per_m2": 0.68, "asymmetry": 0.84, "isotope": "17O", "quadrupole_coupling_size_MHz": 0.42, "highest_NQR_line_MHz": 0.114}, "O4": {"Vzz_1e21_V_per_m2": 8.26, "asymmetry": 0.45, "isotope": "17O", "quadrupole_coupling_size_MHz": 5.11, "highest_NQR_line_MHz": 1.48}}}, "structure": {"cell": {"a": 7.414, "b": 10.44, "c": 7.356}, "sites": [["Y", "4a", 0, 0, 0], ["Y", "8g", 0.2339, 0.2663, 0.25], ["Ir", "4b", 0, 0.5, 0], ["O", "4c", 0, 0.1365, 0.25], ["O", "4c", 0, 0.4286, 0.25], ["O", "4c", 0, 0.8685, 0.25], ["O", "16h", 0.1974, 0.3771, 0.5275]], "relaxed_in": "r²SCAN", "starting_structure": "a calculated one from the Alexandria database"}, "ground_state": {"method": "r²SCAN", "program": "dft", "energy_above_hull_meV_per_atom": 0, "magnetic_order": "antiferromagnetic"}, "notes_on_the_results": {"notes": ["By Löwdin's projections in the DFT code, Ir's d orbitals hold 6.71 electrons, and dxy + dx²−y² − (dxz + dyz)/2 − dz² is +0.51, with z along the axis of Vzz. These counts move charge from anions to cations, so they compare only between sites with like neighbours, and to about 0.03 electron. A positive imbalance makes Vzz more positive, but uneven p orbitals, which aren't counted, often outweigh it.", "The gradient at Ir is less sure than the known error says.", "The gradients are those of the magnetic state, whose order, uneven filling of the orbitals or slight distortion can give a site a gradient or an asymmetry that the structure's symmetry forbids. Where it makes a site's atoms differ, the largest is given. Vzz runs from −8.63 to −7.78 at Y2 and from +6.67 to +8.26 at O4. An NQR line leaves out the hyperfine field of that order, which would split it.", "Where the asymmetry is near 1, Vzz's sign and axis say little.", "The remaining notes are on the crystal's structure and ground state.", "The crystal's relaxation began in space group C222_1 with 22 atoms in the primitive cell, and ended within 0.03 Å of the higher symmetry of space group Cmcm.", "Learned potentials relaxed some other structures of this formula and put them higher, and DFT didn't calculate them, so one may still be lower.", "In its magnetic order, a distortion strains the crystal by up to 0.6% and shifts atoms by up to 0.04 Å, which is averaged out in the structure that is given.", "Without a U, the gap in r²SCAN of a compound with moments on an open d shell can be several times too narrow.", "By the formula's charges, its Ir has four 5d electrons, and in an octahedron spin–orbit coupling usually leaves such an ion with no moment (J = 0). So the real crystal may well have no moments on Ir, and no order of them. In our tests K₂OsBr₆ and Ba₂YIrO₆ kept their moments even with the coupling, though both are really non-magnetic (Warzanowski et al., doi:10.1103/PhysRevB.108.125120, 2023; and Hammerath et al., arXiv:1707.06027, 2017)."]}, "run_times": {"this_property": ["r²SCAN single point with electric field gradients (44 atoms, 75 k-points, spin-polarised): 49 s on 16 vCPUs (Intel Xeon).", "r²SCAN single point (44 atoms, 75 k-points, spin-polarised): 52 s on 16 vCPUs (AMD EPYC).", "Together these used 27 vCPU-minutes."]}}